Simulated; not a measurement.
{"formula": "NaFeF3", "space_group": "Cmcm", "property": "relaxed structure and formation energy", "method": {"name": "r²SCAN+U (U = 2.5 eV on Fe)", "program": "dft", "known_error": "On oxides and halides with a U in our tests, it missed measured formation enthalpies by 0.03 eV per atom and volumes by 1% on average. Its competing phases and elements may have used any of our builds. Put on one zero, their energies agreed within 0.13 meV per atom in nine of ten, but about one magnetic run in fifty ended in another state."}, "notes": ["A learned potential took the relaxation's first steps, and DFT finished it. No distortion of lower symmetry was looked for, except any that an order of spins or orbitals brings, so the crystal may be unstable against one.", "The hull is built from a list of measured and predicted phases of these elements, in the same method. Most of those were relaxed by a learned potential and then loosely by DFT, which in a few left the potential's cell as it was.", "The energies of the metals with a U, and of O₂, F₂ and Cl₂, each have a shift that is fitted to measured formation enthalpies.", "In our tests on fluorides of Cr and Co, the method favoured the metal's higher valence by about 0.2 eV per metal atom, which bears on the energy above the hull.", "A label such as F1 counts that element's sites, in the structure's order.", "The measured crystal that matches it was made under high pressure, and may be only metastable at normal pressure.", "The formation energy is relative to bcc Na, Fe's fitted energy and F₂'s fitted energy.", "In our tests on five chlorides and bromides, the gap in r²SCAN with a U was up to 1.5 eV too narrow. We have tested no fluoride, whose gap may be several eV too narrow.", "r²SCAN+U can choose the wrong magnetic order, or give one to a crystal that really has none."], "caution": "Some of these results are doubtful; see the notes after them.", "values": {"formation_energy_eV_per_atom": -2.717, "energy_above_hull_meV_per_atom": 5, "band_gap_eV": 3.15, "gap_is_direct": false, "least_direct_gap_eV": 3.39, "density_g_per_cm3": 3.85, "volume_Å3_per_atom": 11.71, "magnetic_order": "antiferromagnetic", "kind_of_order_is_decided_in_this_method": true, "net_moment_μB_per_formula_unit": 0.0, "dimensions_of_bonding": 3, "is_polar": false, "nearest_neighbours_Å": {"Fe–F": 2.03, "Na–F": 2.3}, "neighbours": {"Na": "8 F (2 at 2.30, 4 at 2.42 and 2 at 2.58 Å)", "Fe": "6 F (2 at 2.03 and 4 at 2.10 Å) [FeF₆ octahedron, angles 84 to 96°]", "F1": "2 Fe at 2.03 Å (130° apart) and 2 Na at 2.30 Å", "F2": "2 Fe at 2.10 Å (96° apart) and 3 Na (2 at 2.42 and 1 at 2.58 Å)"}, "shortest_distances_of_other_pairs_Å": {"Na–Na": 3.12, "Fe–Fe": 3.12, "Na–Fe": 3.14}, "lowest_mixture_of_other_formulas": [{"formula": "Na2FeF4", "space_group": "Pbam", "share_of_atoms": 0.7, "formation_energy_eV_per_atom": -2.801, "structure_is_by_analogy": true}, {"formula": "FeF2", "space_group": "P4_2/mnm", "share_of_atoms": 0.3, "formation_energy_eV_per_atom": -2.537, "structure_is_from": "the Materials Project"}], "energy_above_that_mixture_meV_per_atom": 5}, "measured": ["Measured at 300 K: a = 3.138 Å, b = 10.209 Å and c = 7.459 Å (Bernal et al., Inorganic Chemistry, 2014; COD 4341415). That crystal was made under high pressure. The relaxed volume is 2.0% smaller. In the measured cell, the relaxed fractional coordinates put every atom within 0.05 Å of its measured place.", "The measured magnetic order is antiferromagnetic, at low temperature (quoted by Jakymiw et al., Physics and Chemistry of Minerals, 2017).", "The measured Néel temperature is 48 K (quoted by Jakymiw et al., Physics and Chemistry of Minerals, 2017).", "The measured pressure of the first change of structure is about 22 GPa, to the Sb₂S₃ type, at room temperature, by x-ray diffraction, on a single crystal (Crichton et al., arXiv:1410.2783, 2014).", "A real order can be non-collinear, or repeat over a longer distance than any of the few arrangements that are calculated.", "Measured: volume 11.95 Å³/atom (300 K, diffraction)."], "structure": {"cell": {"a": 3.123, "b": 10.176, "c": 7.372}, "sites": [["Na", "4c", 0, 0.25, 0.25], ["Fe", "4a", 0, 0, 0], ["F", "4c", 0, 0.9159, 0.25], ["F", "8f", 0, 0.3684, 0.5588]], "relaxed_in": "r²SCAN+U (U = 2.5 eV on Fe)", "before_relaxation": {"source": "a measured one from the Crystallography Open Database", "space_group": "Cmcm", "cell": {"a": 3.138, "b": 10.209, "c": 7.459}, "sites": [["Na", "4c", 0, 0.2543, 0.25], ["Fe", "4a", 0, 0, 0], ["F", "4c", 0, 0.9158, 0.25], ["F", "8f", 0, 0.3722, 0.5563]]}}, "notes_on_the_results": {"notes": ["Through its 8 F, Na shares faces with 2 Na, edges with 4 Na and 6 Fe, and corners with 4 Fe. Through its 6 F, Fe shares edges with 6 Na and 2 Fe, and corners with 4 Na and 2 Fe (Fe–F–Fe 130°).", "Another structure of this formula, one from the Materials Project in space group Pnma, lies 5 meV per atom below the crystal, which counts as a tie, and its volume is about 3% larger.", "The relaxed crystal is itself among the listed phases, one from the Materials Project, and the Materials Project or the COD lists a sample in its space group.", "Occupations of the d shells' natural orbitals, out of 1 for each spin, with U = 2.5 eV on Fe: Fe, majority 1.00 × 4, 0.99 and minority 0.99, 0.09, 0.07, 0.03 × 2.", "The electrons with a U may settle in several states, and this is the lowest that a search found in this cell.", "The band gap is indirect, from the zone-boundary point k = (0.5, 0.5, 0) to Γ. The least direct gap lies at the zone-boundary point k = (0.5, 0.5, 0.5). Here k is in the reciprocal axes of the conventional cell."]}, "run_times": {"relaxation_and_ground_state": ["r²SCAN+U single point, 17 runs: from 7 s (10 atoms, 96 k-points, light settings) to 33 s (10 atoms, 400 k-points, spin-polarised) on 4 vCPUs (AMD EPYC), summing to 4.5 min.", "r²SCAN+U single point, 2 runs (spin-polarised): 14 s (40 atoms, 36 k-points, light settings) and 17 s (10 atoms, 400 k-points) on 16 vCPUs (AMD EPYC).", "r²SCAN+U search for the lowest filling of the orbitals, 2 runs (10 atoms, 24 k-points, spin-polarised, light settings): 9 to 59 s each on 4 vCPUs (AMD EPYC).", "r²SCAN+U relaxation (10 atoms, 96 k-points, spin-polarised, 6 steps): 24 s on 4 vCPUs (AMD EPYC).", "r²SCAN+U single point with band energies, 2 runs (10 atoms, 400 k-points, spin-polarised): 12 s (bands at 51 k-points) and 16 s (bands at 139 k-points) on 16 vCPUs (AMD EPYC).", "Together these used 40 vCPU-minutes."]}}